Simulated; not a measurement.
{"formula": "CeHBrCl", "space_group": "P6_3mc", "property": "orbital make-up of the electronic states", "method": {"name": "r²SCAN+rVV10, with Löwdin's projections of the states", "program": "our DFT code", "known_error": "In our tests on 61 crystals, our DFT code and VASP agreed within 0.05 eV on a centre and 1 point on a share nine times in ten, but another choice of orbitals often changes a share by 10 to 60% of itself, and typically moves a centre by 0.1 eV, or by 0.3 for an early metal's d and 0.7 for a metal's p."}, "notes": ["Our DFT code projects the states on free atoms' orbitals, made orthogonal by Löwdin's method, and our own script averages over energy, so counts and shares are approximate.", "A shell's centre is the mean energy of the middle 80% of its filled states, over all its element's atoms, and its marks are the means around their 10% and 90% points. Its count includes its share of the bonds, so a formally empty shell has one too.", "Energies are from the valence-band top, and states are counted down to −12 eV, or −17 for Ce 5d, Br 4p and Cl 3p. A shell may have gaps between its marks, so its centre is a mean and needn't be a level. Weight in a distant band can pull a mark far out, and the centre too.", "The shares of the highest filled and the lowest empty state are means over any states that are degenerate with them. Those within 0.3 eV can differ, since a flatter band nearby can outweigh that state.", "The rest of the states lies in shells that aren't named, such as most elements' outer s, or in no orbital, as between the atoms. Most metals' empty p shells aren't projected on, so their neighbours' counts and shares take in part of that weight.", "The d shell of Ce is wide enough to take in part of the neighbours' states, so its weight in the filled states can be too high.", "These states are calculated without spin–orbit coupling, which would split Br 4p and Ce 4f.", "The remaining notes are on the crystal's structure and ground state.", "r²SCAN leaves the 4f electron of trivalent Ce at the Fermi level, which can make an insulator a metal. A partly filled 4f shell has several states in r²SCAN, and a calculation can end in one that is up to 0.1 eV per atom above the lowest.", "r²SCAN+rVV10 can choose the wrong magnetic order, or give one to a crystal that really has none."], "caution": "The crystal's structure or ground state is in some doubt; see the notes after the results.", "structure": {"cell": {"a": 4.002, "c": 13.402}, "sites": [["Ce", "2a", 0, 0, 0], ["H", "2b", "1/3", "2/3", 0.0015], ["Br", "2b", "1/3", "2/3", 0.6465], ["Cl", "2b", "1/3", "2/3", 0.3697]], "relaxed_in": "r²SCAN+rVV10", "starting_structure": "a calculated one from the Open Quantum Materials Database"}, "values": {"filled_shells": {"Ce 5d": {"electrons_per_atom": 1.7, "centre_eV": null, "lower_mark_eV": null, "upper_mark_eV": -2.7}, "Ce 4f": {"electrons_per_atom": 1.2, "centre_eV": -0.35, "lower_mark_eV": -3.1, "upper_mark_eV": 0.0}, "H 1s": {"electrons_per_atom": 1.1, "centre_eV": -3.39, "lower_mark_eV": -5.4, "upper_mark_eV": -2.6}, "Br 4p": {"electrons_per_atom": 5.3, "centre_eV": -3.64, "lower_mark_eV": -4.9, "upper_mark_eV": -2.9}, "Cl 3p": {"electrons_per_atom": 5.3, "centre_eV": -4.41, "lower_mark_eV": -5.3, "upper_mark_eV": -3.3}}, "shares_within_0.3_eV_of_the_valence_band_top_percent": {"Ce 4f": 97, "Ce 5d": 1, "Br 4p": 1, "Cl 3p": 1}, "shares_within_0.3_eV_of_the_conduction_band_bottom_percent": {"Ce 4f": 97, "Ce 5d": 2, "Br 4p": 1, "Cl 3p": 1}, "shares_of_the_highest_filled_state_percent": {"Ce 4f": 96, "Ce 5d": 1, "Br 4p": 1, "Cl 3p": 1}, "shares_of_the_lowest_empty_state_percent": {"Ce 4f": 97, "Ce 5d": 2, "the rest": 1}}, "ground_state": {"method": "r²SCAN+rVV10", "program": "our DFT code", "energy_above_hull_meV_per_atom": 0, "magnetic_order": "antiferromagnetic", "kind_of_order_is_decided_in_this_method": false}, "notes_on_the_results": {"notes": ["Part of Ce 5d lies far down, among the s bands, which pull its lower mark down to −10.7 eV, and can pull its centre too, which comes out at −4.17 eV, so neither is given as a value.", "The remaining notes are on the crystal's structure and ground state.", "The magnetic order is undecided, since the states that were compared may fill their orbitals differently.", "Relaxing the crystal in its magnetic order failed or led to another order, so its structure is not its own minimum.", "A distortion to a lower symmetry strains the crystal by up to 0.4% and shifts atoms by up to 0.02 Å, which is averaged out in the structure that is given.", "Beside the open 4f shell of trivalent Ce, the gap in r²SCAN+rVV10 usually opens at the 4f levels, and one of this size was typically a third of HSE06's in our tests."]}, "run_times": {"this_property": ["Our DFT code, r²SCAN+rVV10 single point with density of states (16 atoms, 112 k-points, 560-point k-mesh for the density of states, spin-polarised): 4.9 min on 16 vCPUs (Intel Xeon)."]}}